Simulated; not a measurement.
{"formula": "La2NiGe2", "space_group": "C2/m", "property": "Bader charges", "method": {"name": "r²SCAN, with Bader's analysis of the density", "program": "our DFT code", "known_error": "In our tests on over 100 crystals, our DFT code's and VASP's mean charges of an element differed by 0.01 e in the median, and by about 0.3 e at most, in perchlorates, where our DFT code's match a calculation with all the electrons."}, "notes": ["Sites are numbered by element in the order of the structure's list, and are given only where an element's atoms differ by 0.05 e or more.", "A Bader charge is not an oxidation state: in a salt it's usually smaller, and in an alloy it also counts how the atoms share the space.", "Our own script averages the atoms' charges, and gives any maximum of the density on a bond between two like atoms of a non-metal or metalloid to those atoms.", "Electrons between the atoms, as in an electride, count as an atom's unless the density has a maximum there."], "values": {"mean_charges_e": {"La": 1.42, "Ni": -0.64, "Ge": -1.1}, "charges_of_unlike_sites_e": {"La1": 1.32, "La2": 1.51, "Ge1": -0.97, "Ge2": -1.22}, "mean_basin_volumes_Å3": {"La": 23.5, "Ni": 18.5, "Ge": 25.7}}, "structure": {"cell": {"a": 11.19, "b": 4.272, "c": 11.079, "beta": 117.86}, "sites": [["La", "4i", 0.103, 0, 0.3968], ["La", "4i", 0.2924, 0, 0.8589], ["Ni", "4i", 0.4532, 0, 0.1948], ["Ge", "4i", 0.0425, 0, 0.9112], ["Ge", "4i", 0.3901, 0, 0.3813]], "relaxed_in": "r²SCAN", "starting_structure": "a calculated one from the Alexandria database"}, "ground_state": {"method": "r²SCAN", "program": "our DFT code", "energy_above_hull_meV_per_atom": 23, "magnetic_order": "none"}, "run_times": {"this_property": ["Our DFT code, r²SCAN single point with Bader charges (10 atoms, 450 k-points): 39 s on 16 vCPUs (Intel Xeon)."]}}